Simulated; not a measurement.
{"formula": "Ag3SnCl8", "space_group": "C222", "property": "lattice thermal conductivity", "of": {"temperature_K": 600}, "method": {"name": "the phonons' Boltzmann equation with three-phonon, four-phonon and isotope scattering but none by electrons or spins, and wave-like tunnelling between branches, on forces from r²SCAN+rVV10", "program": "The DFT code, phono3py 4.13 and FourPhonon 1.3, with our own scripts for the force constants", "known_error": "In our tests near 300 K, some in PBEsol, crystals that were too anharmonic for this method or had imaginary modes came out at 0.3 to 4 times the measured value."}, "notes": ["The crystal is taken as perfectly ordered, and any mixing of its elements on one kind of site, as in a solid solution, would usually lower the conductivity, and greatly if their masses differ widely.", "The forces are those of the ferromagnetic state that was calculated, at 0 K. Heat that the spins carry is left out, and so is their scattering of phonons. That scattering would lower the lattice's part, above all where the spins are disordered. In r²SCAN+rVV10 the crystal has no gap, or one of under 0.1 eV. Heat that electrons carry, which is most of a good metal's, is left out, and so is their scattering of phonons. In our test, InAs, InSb and black phosphorus, whose calculated gaps are under 0.1 eV, came within 13% of their measured conductivities. Cu, TiC and θ-TaN came within 15% of the lattice's part in published calculations that have that scattering, but W was 4 times as high. Al was about 2 to 3.5 times as high as published even without it. TiN, HfN, TaC and NbC, which were checked for their high values, were 4 to 9 times as high as published lattice parts.", "An element's sites are numbered in the order in which the structure lists them.", "The supercells' electrons are smeared by 0.2 eV, which weakens any anomaly that comes from the Fermi surface.", "Wavevectors q are in the reciprocal axes of the conventional cell.", "The values leave out spin–orbit coupling.", "The remaining notes are on the crystal's structure and ground state.", "Without a U, r²SCAN+rVV10 can turn an insulating oxide or halide with moments into a metal.", "r²SCAN+rVV10 can give a metal moments that are too large, or that the real one lacks, and can choose the wrong order."], "caution": "Some of these results are doubtful; see the notes after them.", "values": {"conductivity_W_per_m_K": null}, "structure": {"cell": {"a": 7.055, "b": 11.012, "c": 7.614}, "sites": [["Ag", "2a", 0, 0, 0], ["Ag", "4k", 0.25, 0.25, 0.7632], ["Sn", "2d", 0, 0, 0.5], ["Cl", "4g", 0, 0.2352, 0], ["Cl", "4h", 0, 0.2259, 0.5], ["Cl", "8l", 0.25, -0.0026, 0.7218]], "relaxed_in": "r²SCAN+rVV10", "starting_structure": "a calculated one from the Alexandria database"}, "ground_state": {"method": "r²SCAN+rVV10", "program": "dft", "energy_above_hull_meV_per_atom": 13, "magnetic_order": "ferromagnetic"}, "notes_on_the_results": {"notes": ["The conductivity isn't settled, since in displacements as large as thermal motion's at 600 K the cubic forces are 33.9% of the harmonic ones, and we trust force constants of the lattice at rest only up to 30%. The fitted force constants give no imaginary phonon.", "Its phonons' widths are on average 23.3% of their frequencies, counting none as over 100%, where we trust this perturbation theory only up to 8%. Without four-phonon scattering, whose calculated rates are unsure once they are so high, the mean width would be 14.5%. The solution itself came to 0.40 W/(m K), as a mean over directions. That and the figures below may be far off, and count as no values. In our tests, crystals that were too anharmonic mostly came out at 0.4 to 0.9 times their measured conductivities, but CuI at 4 times. The force constants were fitted to the forces in 116 randomly displaced supercells, without the long-range forces of Born charges, which need a gap.", "By direction, the solution came to 0.41 W/(m K) along a, 0.34 along b and 0.47 along c.", "The heat capacity is 1.66 MJ/(m³ K). In displacements as large as classical thermal motion's, the cubic forces are 34% of the harmonic ones. The strongest bonds set that figure, which says little of a loosely held atom. Over all the modes, most of which carry little heat, the phonons' widths are on average 23.3% of their frequencies, and would be 14.5% without four-phonon scattering. Four-phonon collisions make 30% of the scattering of those that carry the heat.", "Half of the heat is carried by phonons below 22 cm⁻¹, and nine tenths below 91, in a spectrum that reaches 313 and whose widest gap runs from 253 to 273. Half is carried by free paths of over 2.6 nm, in modes that hold 0.98% of the heat capacity. Half is carried by phonons that are faster than 1.2 km/s, and half by those that live longer than 2.1 ps. These medians follow whichever modes still carry the heat, so more scattering can raise them.", "By frequency, in steps of 20 cm⁻¹ from zero, the shares of the heat are 40, 32, 9, 6, 5, 2, 1 and 1%, with 5% above 160. By branch, counted from the lowest at each wavevector, the first 6 carry 22, 28, 20, 4, 3 and 3%, and the other 30 together 20%.", "These are the 8 modes with the largest shares of the heat on this mesh of 810 wavevectors, each with its number of equivalent wavevectors, its frequency, speed and lifetime, and their joint share: branch 3 at q = (0, 1/5, 0), ×2, 15 cm⁻¹, 2.3 km/s, 11 ps, 3.2%; branch 1 at q = (0, 1/5, 0), ×2, 7 cm⁻¹, 1.3 km/s, 30 ps, 2.6%; branch 2 at q = (1/9, 1/5, 1/9), ×8, 15 cm⁻¹, 1.6 km/s, 7.5 ps, 2.6%; branch 2 at q = (1/9, 0, 1/9), ×4, 13 cm⁻¹, 1.7 km/s, 11 ps, 2.4%; branch 3 at q = (1/9, 0, 0), ×2, 16 cm⁻¹, 3.0 km/s, 6.4 ps, 2.4%; branch 3 at q = (1/9, 1/5, 0), ×4, 21 cm⁻¹, 2.5 km/s, 4.8 ps, 2.4%; branch 3 at q = (0, 0, 1/9), ×2, 17 cm⁻¹, 3.3 km/s, 5.3 ps, 2.3%; branch 3 at q = (0, 1/5, 1/9), ×4, 21 cm⁻¹, 2.7 km/s, 3.6 ps, 2.1%. The modes nearest Γ also stand for the longer waves that the mesh misses, so their shares, and those of the lowest frequencies, depend on the mesh. The four-phonon rates are sampled at random, so the lifetime and share of a mode that is scattered mostly that way can be far off.", "It would be 17% higher without four-phonon scattering, the same with one isotope of each element, and the same by relaxation times, which treat every collision as resisting the flow. Tunnelling between modes gives 65% of it, or 0.26 W/(m K), which is left out of the shares of the heat above. Our own correction for the longest sound waves, which phono3py's mesh samples poorly, gives 5% of the conductivity. In grains of 100 nm, whose walls scatter every phonon, it is 0.39 W/(m K), or 98% as much. That includes 0.26 W/(m K) of tunnelling, which was calculated again with the walls' scattering added to the modes' widths. Of the heat in those grains, tunnelling aside, half is carried below 24 cm⁻¹ and nine tenths below 94, and the lowest three branches carry 68%. With tunnelling, the conductivity within such a grain is 0.40 W/(m K) along a, 0.33 along b and 0.46 along c. Tunnelling isn't calculated again for the mean values without four-phonon scattering and with one isotope of each element, but is held at 0.26 W/(m K).", "By the fitted force constants, the lowest optical mode at Γ is 34 cm⁻¹, with 85% of its kinetic energy on Ag (46% on Ag2 and 39% on Ag1) and 14% on Cl; and the lowest mode of the waves that double the cell, at q = (0, 0, 1/2), is 9 cm⁻¹, with 58% of its kinetic energy on Ag (47% on Ag1 and 11% on Ag2) and 35% on Cl (21% on Cl3 and 11% on Cl1). Under 40 cm⁻¹ the fit can be off by tens of cm⁻¹, and can hide a weak instability. A mode can be low because its atoms are heavy, so these shares needn't show which atom is held most loosely.", "At 600 K its phonons are strongly damped. Heat then also shifts their frequencies, which is left out, and can change the value by a third or more.", "In its harmonic spectrum, by frozen waves, a mode at Γ or on the zone's boundary is too soft, beside the calculation's noise, to be sure of its frequency or that it's real.", "The remaining notes are on the crystal's structure and ground state.", "The ground state's Fermi level lies about 0.6 eV below a gap of about 1.2 eV, with 1 hole between them for every 12 atoms."]}, "run_times": {"this_property": ["Drawing of randomly displaced supercells: 1 s on 4 vCPUs (AMD EPYC).", "r²SCAN+rVV10 single point, 122 runs (spin-polarised): from 28 s (48 atoms, 16 k-points) to 7.9 min (48 atoms, 18 k-points) on 16 vCPUs, summing to 4.9 h.", "phono3py and FourPhonon, phonon Boltzmann transport with three-phonon scattering and randomly sampled four-phonon processes, after a fit of force constants to given forces (12 atoms, 810 three-phonon q-points): 5.3 min on 16 vCPUs (AMD EPYC).", "Together these used 80 vCPU-hours."]}}